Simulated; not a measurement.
{"formula": "Au3Bi", "space_group": "R-3m", "property": "plasma frequency and Fermi velocity", "method": {"name": "r²SCAN", "program": "The DFT code and BoltzTraP2 26.3.1", "known_error": "In our tests on 28 metals, its plasma frequencies missed the measured ones by 13% in the median and were mostly too high, most of all in the magnets Fe and FeSn, at 1.7 and 2.6 times the measured."}, "notes": ["BoltzTraP2 interpolated the bands from 663 irreducible k-points. The sums over the Fermi surface are at 300 K, without spin–orbit coupling. The plasma frequency is Drude's, unscreened. All electrons are taken to have one mean free path λ, which isn't calculated. Correlations that make electrons heavier are left out."], "structure": {"cell": {"a": 5.704, "c": 26.973}, "sites": [["Au", "3a", 0, 0, 0], ["Au", "6c", 0, 0, 0.1664], ["Au", "18h", 0.1647, 0.8353, 0.7491], ["Bi", "3b", 0, 0, 0.5], ["Bi", "6c", 0, 0, 0.3549]], "relaxed_in": "r²SCAN", "starting_structure": "a calculated one from the Alexandria database"}, "values": {"plasma_frequency_eV": 3.61, "rms_fermi_velocity_1e5_m_per_s": 5.41, "resistivity_times_mean_free_path_1e-16_ohm_m2": 21.7, "lowest_plasma_frequency_eV": 3.46, "highest_plasma_frequency_eV": 3.91, "resistivity_times_mean_free_path_along_best_axis_1e-16_ohm_m2": 19.5, "resistivity_times_mean_free_path_along_worst_axis_1e-16_ohm_m2": 23.0}, "ground_state": {"method": "r²SCAN", "program": "dft", "energy_above_hull_meV_per_atom": 57, "magnetic_order": "none"}, "notes_on_the_results": {"notes": ["The plasma frequency is 3.46 eV in the ab plane and 3.91 along c, with a root mean square of 3.61. On their own k-mesh, these sums have 0.36 states per eV and atom at the Fermi level.", "The resistivity times λ is 23.0 × 10⁻¹⁶ Ω m² in the ab plane and 19.5 along c, with a harmonic mean of 21.7."]}, "run_times": {"this_property": ["r²SCAN single point with band energies (12 atoms, 196 k-points, bands at 40 k-points): 59 s on 4 vCPUs (Intel Xeon).", "r²SCAN single point with band energies, 6 runs (12 atoms, 196 k-points): from 20 s (bands at 98 k-points) to 64 s (bands at 663 k-points) on 16 vCPUs (Intel Xeon), summing to 4.4 min.", "BoltzTraP2, band interpolation and Boltzmann transport, 4 runs (12 atoms, 4 bands): from 3 s (264 irreducible k-points) to 5 s (663 irreducible k-points) on 4 vCPUs (AMD EPYC), summing to 16 s.", "Together these used 75 vCPU-minutes."]}}